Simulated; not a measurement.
{"material": "amorphous SiO₂/largely crystalline HfO₂ with an oxide layer of 75% Ac and 25% Ce", "family": "dipole layers between amorphous silica and largely crystalline hafnia", "design": {"dopant": "Ac", "codopant": "Ce", "share": 25}, "added_cations_1e14_per_cm2": {"Ac": 5.44, "Ce": 1.81}, "method": "Learned potentials made this structure. NEP89 quenched the two films, and PET-MAD relaxed them, and then, with every mass set to 25 u, melted the middle of the stack at 5000 K, held it at 3200 K for 4.5 ps, cooled it to 1400 K in 9 ps and then to 100 K, and relaxed it. r²SCAN at 500 eV (PAW, Γ point, dipole correction) then relaxed it for up to 12 steps, towards 0.12 eV/Å. Atoms tagged 0 stayed where the potentials put them, and those tagged 2 moved as one body. The undoped stacks' and crystalline oxides' values were calculated beforehand in the DFT code, with the same PAW files. A threshold shift is the vacuum step of a blank, which is the same stack with a layer of HfO₂, less this stack's.", "check_against_measurements": "This method missed its check: for six elements, differences between mean shifts were 0.32 V off, where 0.25 was allowed and predicting no change gives 0.44. That supports a large change's direction, and not its size. The other quantities are unchecked. No measured shift was compared for Ac. No measured shift was compared for Ce.", "limits": "There is no silicon channel, gate metal or fixed charge, and the layer was put at the interface by hand. The potentials have no explicit long-range electrostatics. PET-MAD's energies favour large dipoles more than r²SCAN's do, so it probably exaggerates differences between layers. The slab's free faces can set its gap. The melt's height is fixed by an assumed volume for each oxide, which the added thickness mostly repeats.", "note": "This is one small glass. Its step scatters from glass to glass by 0.6 to 1.2 V, depending on the layer, so only the mean of many is a prediction. A state's shares are as the DFT code divides it among the atoms, and another division would give other shares.", "zero_of_the_shifts": "The blank only adds HfO₂ to HfO₂, which should shift nothing, yet its vacuum step lies 0.26 ± 0.05 V from that of the stack with no layer, for an unknown cause. So the zero of these shifts is unsure by about that much, and those from the blank were mostly more negative than the measured ones.", "threshold_shift_of_all_cells_V": {"mean": -0.518, "standard_error": 0.067, "cells": 126, "mean_from_the_stack_with_no_layer": -0.249}, "r2SCAN": {"vacuum_step_hafnia_less_silica_eV": -0.245, "slab_gap_eV": 1.808, "highest_filled_state_shares": {"Si": 0.0, "O": 0.95, "Hf": 0.05, "Ac": 0.0, "Ce": 0.0}, "lowest_empty_state_shares": {"Si": 0.0, "O": 0.04, "Hf": 0.0, "Ac": 0.0, "Ce": 0.96}, "threshold_shift_V": -1.847, "largest_force_left_eV_per_angstrom": 0.196, "dopants": {"Ac": {"effective_coordination_number": 5.78, "oxygen_bond_angstrom": 2.527, "share_of_its_oxygens_on_Si": 0.28, "share_of_its_oxygens_on_Hf": 0.64}, "Ce": {"effective_coordination_number": 4.79, "oxygen_bond_angstrom": 2.231, "share_of_its_oxygens_on_Si": 0.17, "share_of_its_oxygens_on_Hf": 0.83}}, "Si_O_Si_bridges": 44, "oxygens_on_one_Si": 8, "O_O_bonds": 0}, "structure_from_the_learned_potentials": {"cell_angstrom": [10.5, 10.5, 30.0], "elements": "Si O Si Si Si O O O O Si O O Si O O O O O Si O O Si O O Si Si O Si O Si O O O O Si O O Si O Si O O O Si Si O Si Si Si O Si O O O Si O O O O O O O O Si O O O O O Si O O O Hf Hf Hf Hf Hf Hf O Hf O Hf O O O O O Hf Hf O O O O Hf O O O Hf O O O O O Hf O O O O Hf Hf Hf Hf O O O O O O O O Hf O Hf O O O Hf O O O O Hf O O O O Hf O Hf O O Hf O O Ac Ce O O O O Ac O Ce O Ac O Ac Ac O Ac O O O O", "tags": "111101100011101111100011001001100010010001111001001111000110010000110111121221211111212122211222211112121211212212112211112112211122112222221222111111111111111111111", "positions_angstrom": [[10.357, 4.458, 9.273], [0.13, 7.01, 12.314], [6.642, 7.858, 11.938], [2.684, 7.922, 9.427], [8.864, 7.868, 6.488], [9.352, 9.548, 11.821], [2.173, 7.582, 10.922], [5.533, 2.681, 6.826], [7.373, 4.471, 6.186], [2.384, 2.802, 9.041], [5.462, 1.024, 13.392], [9.194, 4.083, 10.367], [5.582, 4.98, 11.876], [10.433, 10.126, 8.716], [4.946, 0.189, 10.938], [8.91, 1.084, 10.067], [0.659, 5.693, 9.946], [3.138, 1.632, 9.862], [7.905, 7.402, 9.469], [9.747, 3.645, 5.537], [7.304, 3.575, 8.63], [9.928, 2.061, 5.917], [7.296, 10.425, 14.985], [2.079, 5.291, 12.266], [4.35, 5.27, 8.946], [6.373, 3.944, 7.336], [3.281, 9.418, 9.415], [0.784, 9.171, 7.704], [3.167, 4.187, 8.826], [0.751, 0.481, 13.713], [10.081, 0.71, 14.851], [6.188, 0.344, 5.807], [8.029, 0.079, 7.652], [1.421, 7.861, 8.39], [9.212, 0.647, 11.622], [2.064, 2.247, 7.578], [4.922, 0.519, 8.159], [7.01, 1.098, 13.962], [10.311, 8.581, 6.567], [8.949, 4.845, 6.318], [3.718, 6.763, 9.025], [2.076, 3.592, 17.575], [0.091, 1.207, 12.302], [7.648, 4.377, 10.001], [4.098, 0.311, 9.571], [1.906, 10.106, 7.021], [2.13, 1.106, 6.444], [9.446, 7.95, 11.747], [5.07, 1.144, 6.659], [5.334, 5.141, 7.677], [4.928, 10.234, 12.525], [6.183, 9.174, 12.676], [9.329, 7.577, 10.191], [7.379, 5.9, 9.585], [7.746, 10.481, 6.046], [3.649, 1.097, 5.861], [9.071, 6.394, 5.813], [4.969, 4.871, 10.376], [8.116, 7.452, 12.569], [9.815, 1.931, 7.546], [0.899, 1.515, 5.446], [7.04, 4.221, 11.525], [9.45, 4.824, 7.875], [9.256, 0.728, 8.485], [8.181, 7.773, 7.973], [7.981, 8.925, 5.607], [0.867, 9.371, 13.733], [8.026, 1.239, 12.595], [8.751, 1.072, 5.329], [1.279, 6.281, 11.34], [6.819, 8.23, 10.348], [0.876, 3.213, 9.495], [8.804, 6.324, 20.927], [7.025, 9.24, 24.241], [8.506, 7.548, 19.144], [8.775, 6.656, 23.143], [5.272, 1.404, 23.14], [3.536, 5.526, 20.506], [5.272, 6.653, 23.144], [4.77, 3.128, 16.279], [6.66, 4.979, 20.505], [9.791, 2.567, 16.947], [8.656, 2.497, 18.789], [3.433, 6.247, 18.515], [1.771, 0.035, 24.611], [5.487, 5.682, 16.561], [0.028, 5.247, 22.663], [1.721, 6.608, 20.953], [0.024, 9.242, 24.242], [1.772, 6.654, 23.147], [0.02, 10.496, 22.658], [1.772, 1.34, 21.036], [3.351, 1.558, 18.974], [3.521, 10.491, 22.656], [0.024, 3.99, 24.244], [7.024, 2.517, 22.852], [1.771, 2.84, 24.668], [4.906, 4.22, 19.863], [0.147, 10.451, 20.58], [5.317, 0.96, 21.023], [10.328, 6.461, 18.694], [8.774, 8.091, 24.669], [5.205, 6.512, 21.079], [5.272, 0.032, 24.613], [7.029, 0.112, 20.402], [0.024, 7.773, 22.852], [6.951, 6.168, 18.967], [2.728, 5.311, 15.51], [8.771, 0.033, 24.617], [3.522, 0.159, 20.403], [8.774, 1.405, 23.142], [3.524, 9.24, 24.241], [6.645, 4.107, 15.994], [1.773, 8.094, 24.671], [1.982, 4.148, 20.576], [4.457, 9.588, 18.948], [7.025, 10.49, 22.657], [3.522, 7.766, 22.855], [4.069, 8.419, 16.461], [8.253, 4.997, 15.008], [1.901, 9.448, 20.141], [3.71, 4.72, 17.078], [0.023, 2.524, 22.849], [1.656, 2.665, 19.346], [10.341, 3.822, 19.261], [7.024, 7.767, 22.853], [8.77, 5.282, 24.614], [0.304, 0.842, 16.757], [9.776, 8.905, 19.849], [6.996, 8.752, 19.792], [5.273, 2.84, 24.666], [3.519, 5.239, 22.661], [0.134, 5.408, 20.495], [2.137, 0.093, 16.878], [7.021, 5.241, 22.658], [3.522, 2.517, 22.853], [5.271, 5.282, 24.616], [3.522, 3.989, 24.244], [8.775, 2.841, 24.67], [1.77, 1.406, 23.138], [3.662, 9.52, 13.113], [5.274, 8.092, 24.667], [7.023, 3.988, 24.242], [1.773, 5.283, 24.623], [2.036, 1.341, 14.105], [9.033, 8.703, 15.332], [8.959, 3.688, 13.434], [0.23, 3.916, 14.253], [10.044, 9.623, 17.185], [0.153, 1.211, 18.932], [7.262, 1.035, 18.668], [2.59, 7.825, 14.405], [7.209, 2.599, 14.586], [5.535, 7.626, 17.901], [7.602, 3.748, 17.576], [2.764, 3.556, 13.784], [7.901, 3.504, 20.305], [1.606, 8.246, 18.092], [10.446, 4.878, 16.643], [0.672, 7.318, 15.898], [4.412, 0.585, 16.998], [8.815, 0.973, 20.949], [7.715, 7.91, 17.23], [4.92, 4.268, 13.096], [5.708, 6.581, 12.193]]}, "structure_after_r2SCAN": {"cell_angstrom": [10.5, 10.5, 30.0], "elements": "Si O Si Si Si O O O O Si O O Si O O O O O Si O O Si O O Si Si O Si O Si O O O O Si O O Si O Si O O O Si Si O Si Si Si O Si O O O Si O O O O O O O O Si O O O O O Si O O O Hf Hf Hf Hf Hf Hf O Hf O Hf O O O O O Hf Hf O O O O Hf O O O Hf O O O O O Hf O O O O Hf Hf Hf Hf O O O O O O O O Hf O Hf O O O Hf O O O O Hf O O O O Hf O Hf O O Hf O O Ac Ce O O O O Ac O Ce O Ac O Ac Ac O Ac O O O O", "tags": "111101100011101111100011001001100010010001111001001111000110010000110111121221211111212122211222211112121211212212112211112112211122112222221222111111111111111111111", "positions_angstrom": [[10.352, 4.462, 9.286], [0.135, 7.153, 12.287], [6.625, 7.96, 11.873], [2.695, 7.939, 9.408], [8.864, 7.868, 6.488], [9.231, 9.652, 11.731], [2.131, 7.673, 10.881], [5.533, 2.681, 6.826], [7.373, 4.471, 6.186], [2.384, 2.802, 9.041], [5.244, 1.102, 13.254], [9.194, 4.063, 10.346], [5.633, 5.051, 11.868], [10.433, 10.126, 8.716], [5.042, 0.224, 10.822], [8.781, 1.138, 9.984], [0.637, 5.715, 9.952], [3.119, 1.617, 9.848], [7.908, 7.411, 9.468], [9.747, 3.645, 5.537], [7.304, 3.575, 8.63], [9.928, 2.061, 5.917], [7.113, 10.654, 14.887], [2.15, 5.471, 12.236], [4.35, 5.27, 8.946], [6.373, 3.944, 7.336], [3.298, 9.424, 9.372], [0.784, 9.171, 7.704], [3.167, 4.187, 8.826], [0.698, 0.743, 13.469], [10.01, 1.254, 14.525], [6.188, 0.344, 5.807], [8.029, 0.079, 7.652], [1.421, 7.861, 8.39], [9.067, 0.75, 11.539], [2.064, 2.247, 7.578], [4.922, 0.519, 8.159], [6.77, 1.249, 13.815], [10.311, 8.581, 6.567], [8.949, 4.845, 6.318], [3.718, 6.763, 9.025], [1.776, 4.057, 17.342], [-0.03, 1.365, 12.067], [7.657, 4.371, 10.015], [4.093, 0.317, 9.542], [1.906, 10.106, 7.021], [2.13, 1.106, 6.444], [9.432, 8.06, 11.704], [5.07, 1.144, 6.659], [5.334, 5.141, 7.677], [4.826, 10.274, 12.383], [6.088, 9.233, 12.647], [9.338, 7.621, 10.167], [7.392, 5.909, 9.61], [7.746, 10.481, 6.046], [3.649, 1.097, 5.861], [9.071, 6.394, 5.813], [4.913, 4.864, 10.414], [8.095, 7.577, 12.525], [9.815, 1.931, 7.546], [0.899, 1.515, 5.446], [7.014, 4.207, 11.508], [9.45, 4.824, 7.875], [9.256, 0.728, 8.485], [8.181, 7.773, 7.973], [7.981, 8.925, 5.607], [0.634, 9.652, 13.628], [7.866, 1.31, 12.511], [8.751, 1.072, 5.329], [1.256, 6.372, 11.313], [6.83, 8.306, 10.285], [0.886, 3.227, 9.497], [8.334, 6.826, 20.596], [6.555, 9.783, 23.896], [8.106, 8.067, 18.832], [8.305, 7.199, 22.798], [4.802, 1.947, 22.795], [3.03, 6.096, 20.159], [4.802, 7.196, 22.799], [4.368, 3.566, 15.945], [6.18, 5.507, 20.138], [9.308, 3.035, 16.366], [8.124, 3.079, 18.294], [3.01, 6.861, 18.201], [1.301, 0.578, 24.266], [5.144, 6.147, 16.222], [-0.442, 5.79, 22.318], [1.253, 7.147, 20.588], [-0.446, 9.786, 23.897], [1.302, 7.197, 22.802], [-0.45, 11.04, 22.313], [1.284, 1.903, 20.714], [2.917, 2.069, 18.691], [3.051, 11.035, 22.311], [-0.446, 4.534, 23.899], [6.554, 3.06, 22.507], [1.301, 3.384, 24.323], [4.384, 4.846, 19.235], [-0.337, 11.014, 20.248], [4.877, 1.518, 20.685], [9.91, 6.981, 18.416], [8.304, 8.635, 24.324], [4.731, 6.996, 20.733], [4.802, 0.576, 24.268], [6.579, 0.643, 20.062], [-0.446, 8.316, 22.507], [6.542, 6.673, 18.647], [2.469, 5.724, 15.45], [8.301, 0.576, 24.272], [3.082, 0.677, 20.091], [8.304, 1.948, 22.797], [3.054, 9.783, 23.896], [6.207, 4.587, 15.426], [1.303, 8.637, 24.326], [1.515, 4.69, 20.243], [4.01, 10.061, 18.696], [6.555, 11.033, 22.312], [3.052, 8.31, 22.51], [3.89, 8.982, 16.133], [8.068, 5.158, 14.703], [1.43, 10.021, 19.908], [3.514, 5.132, 17.027], [-0.447, 3.068, 22.504], [1.206, 3.168, 19.049], [9.888, 4.326, 18.85], [6.554, 8.31, 22.508], [8.3, 5.826, 24.269], [-0.101, 1.252, 16.533], [9.343, 9.442, 19.542], [6.574, 9.277, 19.436], [4.803, 3.384, 24.321], [3.049, 5.783, 22.316], [-0.338, 5.901, 20.146], [1.728, 0.608, 16.648], [6.551, 5.784, 22.313], [3.052, 3.061, 22.508], [4.801, 5.825, 24.271], [3.052, 4.532, 23.899], [8.305, 3.384, 24.325], [1.3, 1.949, 22.794], [3.497, 9.57, 12.767], [4.804, 8.635, 24.322], [6.553, 4.532, 23.897], [1.303, 5.827, 24.278], [2.055, 1.522, 13.725], [8.761, 8.912, 15.044], [9.02, 3.388, 13.929], [0.297, 4.185, 14.193], [9.674, 10.03, 16.882], [-0.34, 1.766, 18.57], [6.813, 1.532, 18.311], [2.357, 8.007, 14.192], [6.9, 2.742, 14.454], [5.163, 8.136, 17.579], [7.0, 4.153, 17.113], [2.754, 3.791, 13.829], [7.4, 4.035, 19.858], [1.228, 8.76, 17.89], [10.411, 5.42, 16.392], [0.384, 7.698, 15.711], [4.059, 1.077, 16.72], [8.336, 1.502, 20.639], [7.34, 8.326, 16.934], [5.074, 4.528, 13.255], [5.725, 6.664, 12.063]]}, "run_times": ["melt and quench of 2 cells with the learned potential PET-MAD, 64 runs (165 atoms): 2,107 to 7,137 s each on 4 vCPUs (AMD EPYC, Intel Xeon).", "r²SCAN relaxation, 128 runs (165 atoms): 450 to 18,720 s each on 16 vCPUs (AMD EPYC, Intel Xeon).", "HSE06 single point, 4 runs (165 atoms): 809 to 3,202 s each on 16 vCPUs (AMD EPYC, Intel Xeon)."]}